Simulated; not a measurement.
{"step": "CH3CH(CH2)OH* → CH3CH(CH)OH* + H*", "face": "Co(0001)", "about": "Part of a network of reactions for the thermal atomic layer deposition of Co on itself. The slab was cut from the crystal at rev-vdW-DF2's lattice (a = 2.478, c = 4.003 Å), and is 6.0 Å thick, with its lowest 50% of atoms held. It's a magnet in rev-vdW-DF2, with up to 1.7 μB on an atom, and the learned potentials that proposed its structures take no spin. In rev-vdW-DF2's tests of this slab with Cl, CO and an adatom, a finer k-mesh than the energies' moved an energy of adsorption by up to 0.02 eV (1.2%), a wider cell (where the site was the same) by 0.01 eV (0.7%), and more held layers by 0.02 eV (0.9%), where the percentages are of those energies' mean size. r²SCAN+rVV10 makes the clean slab a stronger magnet than rev-vdW-DF2 does (1.80 μB an atom against 1.67), and can stand apart on it: counted from CH₄ and H₂, it puts a C atom 0.67 eV higher, against at most 0.13 on the pure metals without spin.", "method": "Plane-wave PAW DFT in our DFT code. rev-vdW-DF2 made the structures and vibrations, from starts that learned potentials proposed, and r²SCAN+rVV10, optB88-vdW and RPBE are single points on those structures. optB88-vdW is close kin to rev-vdW-DF2, so their agreement shows little, and RPBE has no dispersion, so it binds large fragments too weakly. A star marks what is adsorbed. Each fragment is alone in its cell on a clean face, where a film that grows is crowded and rough. Energies are electronic, with no zero-point energy unless they say so. The slab is Co64, with its lowest 32 atoms held, in a cell of 0.85 nm² by 25 Å, with a dipole correction. Its k-mesh is 2×2 shifted for structures and 3×3 shifted for energies, which are extrapolated from a Gaussian smearing of 0.2 eV. Each energy had a search for lower electronic states. rev-vdW-DF2's also tested for a magnet, and the other methods have spin only where it found one. Wavenumbers are with the slab held still, so by the reduced mass the stretch of a bond to one of its atoms is too low, by up to about half where that atom is much the lighter. Reactants and products are each at their lowest found, and apart, from runs that aren't among those timed here. Atoms count as bonded within 1.22 times the sum of their covalent radii plus 0.1 Å, and hollows of different stacking aren't told apart.", "search": "The learned potential PET-MAD began 18 scans and 40 guesses with the bonds half made, and refined the lowest, which it also tried at 24 other places. Another learned potential climbed from 32 copies of the lowest tops. DFT tried 3 of the lowest paths, and a lower one may exist. Moves between sites and conformers are taken to be faster than the step. One calculator jumped between all these structures, which is the likely cause of any warning on its trajectory's energy.", "known_errors": ["Against 15 barriers of small molecules on Ru, Rh, Ir and NiAl, derived from measurements (three are those of functionals that match molecular beams, one of them RPBE), the mean absolute error was 0.41 eV (46% of the mean size) in rev-vdW-DF2, 0.50 (55%) in r²SCAN+rVV10, 0.35 (39%) in optB88-vdW and 0.16 (18%) in RPBE. On average rev-vdW-DF2 put the 7 from the gas 0.56 eV (77%) too low, the 5 splittings on the surface 0.29 eV (31%) too low and the 3 recombinations 0.28 eV (22%) too high. In rev-vdW-DF2, 29 differences between them of over 0.2 eV (0.87 on average) were 58% off, and 86% had the right sign. So rev-vdW-DF2 missed our pass mark (0.2 eV and 25%, with differences under 50% off and 85% right in sign). RPBE met it. Trends between faces are barely tested. No measured case had a halogen, a precursor or a large ligand, or was on Mo or a silicide.", "A random 162 steps were searched again on PET-MAD alone, about three times as hard and from another seed. In rev-vdW-DF2 its top was over 0.1 eV lower (about 14% of a typical barrier) in 24, and that much higher in 11. Only 10 of the lower ones were converged saddles that lead to the products, and those were at most 0.5 eV lower.", "As a test of the program alone, VASP made r²SCAN+rVV10 single points on the same structures for 1099 steps of smaller fragments without spin. Its barriers differed from our DFT code's by a mean 0.004 eV (0.6% of their mean size), and by at most 0.03."], "outcome": "The top is a saddle that was converged on DFT's forces, with a negative curvature along its mode. DFT relaxations from its two sides gave the structures before and after it. Those could stop at 0.05 eV/Å, so either may be a shelf and no true minimum.", "top_above_the_reactants_eV": {"rev-vdW-DF2": 0.42, "r²SCAN+rVV10": 0.59, "optB88-vdW": 0.49, "RPBE": 0.6, "range": "0.18 eV, 34% of their mean size (0.17 eV without RPBE)"}, "reaction_energy_eV": {"rev-vdW-DF2": -0.2, "r²SCAN+rVV10": -0.09, "optB88-vdW": -0.12, "RPBE": -0.02, "range": "0.18 eV, 167% of their mean size (0.11 eV without RPBE)", "signs": "too near zero to tell"}, "rates": {"about": "By transition-state theory, at kT/h over the highest in free energy of the top and the two sides, with no tunnelling, diffusion or count of equivalent paths. Where two fragments meet, a constant is per site, and is to be multiplied by both coverages. The adsorbate's atoms vibrate harmonically on a rigid slab, with imaginary modes and those under 50 cm⁻¹ raised to that, which understates the entropy of what is loosely bound.", "°C": [200, 300, 400], "forward": {"rev-vdW-DF2_zero_point_change_to_the_top_eV": -0.15, "rev-vdW-DF2_prefactor_over_the_top_at_300_°C_per_s": "6.2e+12", "log10_rate_constant_per_s": {"rev-vdW-DF2": [9.9, 10.5, 10.9], "r²SCAN+rVV10": [8.1, 9.0, 9.6], "optB88-vdW": [9.2, 9.9, 10.4], "RPBE": [8.0, 8.9, 9.5], "range": [1.9, 1.6, 1.4], "range_without_RPBE": [1.8, 1.5, 1.3]}}, "backward": {"rev-vdW-DF2_zero_point_change_to_the_top_eV": -0.01, "rev-vdW-DF2_prefactor_over_the_top_at_300_°C_per_s": "1.3e+13", "log10_rate_constant_per_s": {"rev-vdW-DF2": [6.6, 7.8, 8.6], "r²SCAN+rVV10": [5.9, 7.2, 8.2], "optB88-vdW": [6.7, 7.9, 8.7], "RPBE": [6.6, 7.8, 8.6], "range": [0.8, 0.7, 0.5], "range_without_RPBE": [0.8, 0.7, 0.5]}}}, "in_rev-vdW-DF2": {"apart": {"CH3CH(CH2)OH*": "C to 2 Co; O to 1 Co", "CH3CH(CH)OH*": "C to 3 Co; H to 1 Co; O to 1 Co", "H*": "H to 3 Co"}, "along_the_path": {"before": {"eV_against_the_top_on_the_structures_mesh": -0.39, "parting_C1–H3_Å": 1.15, "bonded": "C to 2 Co; H to 1 Co; O to 1 Co"}, "top": {"eV_against_the_top_on_the_structures_mesh": 0.0, "parting_C1–H3_Å": 1.61, "bonded": "C to 3 Co; H to 1 Co; O to 1 Co"}, "after": {"eV_against_the_top_on_the_structures_mesh": -0.54, "parting_C1–H3_Å": 2.61, "bonded": "C to 3 Co; H to 3 Co; O to 1 Co"}}, "at_the_top": {"bonds_to_the_slab_Å": {"C1–Co(s)": [1.95, 2.01, 2.27], "H3–Co(s)": [1.53], "O10–Co(s)": [2.18]}, "own_bonds_Å": {"C1–C4": 1.53, "C4–C6": 1.52, "C4–O10": 1.47}, "bader_charge_e": -0.46, "bader_charges_e": {"C1": -0.4, "C4": 0.45, "C6": 0.03, "O10": -1.05}, "work_function_eV": {"clean": 5.21, "with_it": 4.2}, "d_band_centre_of_the_bonded_atoms_when_clean_eV": -1.39, "moment_of_the_cell_μB": {"clean": 106.89, "with_it": 105.46}, "largest_move_of_a_slab_atom_Å": 0.09, "wavenumbers_cm-1": "863i 74 96 101 193 220 229 324 376 401 440 545 588 794 879 896 979 1016 1081 1189 1214 1258 1326 1355 1424 1429 1800 2640 2895 2935 3005 3024 3559", "structure_Å": "C1 0.00 0.00 1.52; H2 0.02 -1.04 1.96; H3 -1.61 -0.02 1.44; C4 0.19 0.95 2.69; H5 -0.59 0.77 3.45; C6 1.56 0.84 3.36; H7 1.59 1.47 4.26; H8 2.35 1.16 2.66; H9 1.76 -0.20 3.64; O10 0.03 2.35 2.25; H11 -0.90 2.61 2.39; Co(s) -1.20 0.43 0.03; Co(s) 0.10 -1.71 0.03; Co(s) 1.29 0.42 0.03; Co(s) 0.08 2.62 0.09"}}, "run_times": ["a search for a fragment's poses with the learned potential PET-MAD (75 atoms): 546 s on 16 vCPUs (AMD EPYC).", "a search for a step's saddles with the learned potential PET-MAD (75 atoms): 898 s on 16 vCPUs (AMD EPYC).", "rev-vdW-DF2 search for a saddle and its ends in our DFT code, with the learned potential PET-MAD choosing the steps, 2 runs (75 atoms): 595 to 986 s each on 16 vCPUs (AMD EPYC).", "rev-vdW-DF2 relaxation of a slab in our DFT code (64 atoms): 82 s on 16 vCPUs (Intel Xeon).", "rev-vdW-DF2 single point on a slab in our DFT code, with a search for lower electronic states, 3 runs (64 to 75 atoms): 125 to 675 s each on 16 vCPUs (AMD EPYC, Intel Xeon).", "r²SCAN+rVV10 single point on a slab in our DFT code, with a search for lower electronic states, 2 runs (64 to 75 atoms): 292 to 301 s each on 16 vCPUs (AMD EPYC).", "optB88-vdW single point on a slab in our DFT code, with a search for lower electronic states, 2 runs (64 to 75 atoms): 136 to 423 s each on 16 vCPUs (AMD EPYC, Intel Xeon).", "RPBE single point on a slab in our DFT code, with a search for lower electronic states, 2 runs (64 to 75 atoms): 103 to 243 s each on 16 vCPUs (AMD EPYC).", "searches for saddles and their ends with a learned potential, and not DFT (75 atoms): 21 s on one shared H100.", "rev-vdW-DF2 force constants of an adsorbate by finite differences in our DFT code, 2 runs (75 atoms): 472 to 1,164 s each on 16 vCPUs (AMD EPYC)."]}